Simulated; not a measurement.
{"formula": "PbMnCl6", "space_group": "C2/c", "property": "orbital make-up of the electronic states", "method": {"name": "r²SCAN+U+rVV10 (U = 1.7 eV on Mn), with Löwdin's projections of the states", "program": "our DFT code", "known_error": "In our tests on eleven compounds of Cr to Ni, VASP's U, which acts on other orbitals than our DFT code's, gave the d states 1 to 9 points more of the valence edge, in one made the lowest empty state another band's, and moved the d states' centre up by up to 0.4 eV and the anion's p down by up to 0.6 in the five where those were compared, while another choice of orbitals often changes a share by 10 to 60% of itself."}, "notes": ["Our DFT code projects the states on free atoms' orbitals, made orthogonal by Löwdin's method, and our own script averages over energy, so counts and shares are approximate.", "A shell's centre is the mean energy of the middle 80% of its filled states, over all its element's atoms, and its marks are the means around their 10% and 90% points. Its count includes its share of the bonds, so a formally empty shell has one too.", "Energies are from the valence-band top, and states are counted down to −12 eV, or −17 for Pb 6s, Pb 6p and Cl 3p. A shell may have gaps between its marks, so its centre is a mean and needn't be a level. Weight in a distant band can pull a mark far out, and the centre too.", "The U lowers the filled states of the shell that it acts on and raises the empty ones, so these figures depend on its size.", "The shares of the highest filled and the lowest empty state are means over any states that are degenerate with them. Those within 0.3 eV can differ, since a flatter band nearby can outweigh that state.", "The rest of the states lies in shells that aren't named, such as most elements' outer s, or in no orbital, as between the atoms. Most metals' empty p shells aren't projected on, so their neighbours' counts and shares take in part of that weight.", "These states are calculated without spin–orbit coupling, which would split Pb 6p.", "The remaining notes are on the crystal's structure and ground state.", "In our tests on five chlorides and bromides, the gap in r²SCAN with a U was up to 1.5 eV too narrow.", "r²SCAN+U+rVV10 can choose the wrong magnetic order, or give one to a crystal that really has none."], "values": {"filled_shells": {"Pb 6s": {"electrons_per_atom": 2.0, "centre_eV": -5.84, "lower_mark_eV": -6.9, "upper_mark_eV": -0.8}, "Pb 6p": {"electrons_per_atom": 1.2, "centre_eV": null, "lower_mark_eV": null, "upper_mark_eV": -1.1}, "Mn 3d": {"electrons_per_atom": 5.0, "centre_eV": -3.84, "lower_mark_eV": -4.7, "upper_mark_eV": -1.8}, "Cl 3p": {"electrons_per_atom": 5.4, "centre_eV": -1.72, "lower_mark_eV": -3.8, "upper_mark_eV": -0.3}}, "shares_within_0.3_eV_of_the_valence_band_top_percent": {"Cl 3p": 96, "Pb 6s": 2, "Mn 3d": 1, "Pb 6p": 1, "the rest": 1}, "shares_within_0.3_eV_of_the_conduction_band_bottom_percent": {"Cl 3p": 61, "Mn 3d": 36, "the rest": 3}, "shares_of_the_highest_filled_state_percent": {"Cl 3p": 95, "Pb 6s": 3, "Pb 6p": 1}, "shares_of_the_lowest_empty_state_percent": {"Cl 3p": 59, "Mn 3d": 38, "the rest": 3}, "other_spins_edge_below_the_valence_band_top_eV": 0.05, "other_spins_edge_above_the_conduction_band_bottom_eV": 1.7, "top_and_bottom_have_opposite_spins": false}, "structure": {"cell": {"a": 9.277, "b": 8.373, "c": 10.065, "beta": 92.57}, "sites": [["Pb", "4e", 0, 0.5499, 0.25], ["Mn", "4c", 0.25, 0.25, 0], ["Cl", "8f", 0.0201, 0.1837, 0.9296], ["Cl", "8f", 0.188, 0.5141, 0.0031], ["Cl", "8f", 0.1933, 0.2196, 0.2175]], "relaxed_in": "r²SCAN+U+rVV10 (U = 1.7 eV on Mn)", "starting_structure": "a guess, made by putting other elements into another crystal's structure, and relaxing or resizing it with learned potentials"}, "ground_state": {"method": "r²SCAN+U+rVV10", "program": "our DFT code", "energy_above_hull_meV_per_atom": 15, "magnetic_order": "ferromagnetic"}, "notes_on_the_results": {"notes": ["Part of Pb 6p lies far down, among the s bands, which pull its lower mark down to −14.4 eV, and can pull its centre too, which comes out at −4.45 eV, so neither is given as a value."]}, "run_times": {"this_property": ["Our DFT code, r²SCAN+U+rVV10 single point with density of states (16 atoms, 48 k-points, 486-point k-mesh for the density of states, spin-polarised): 61 s on 16 vCPUs (AMD EPYC)."]}}